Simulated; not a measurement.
{"formula": "SrRhOsO6", "space_group": "P312", "property": "magnetic ground state among collinear orders", "method": {"name": "r²SCAN", "program": "dft", "known_error": "On insulators without a U in our tests, it told rightly whether a magnet has a net moment or is an antiferromagnet in 124 of 135, missed measured ordered moments by 0.4 μB on average, and gave an order to 9 of 22 that really have none. Its competing phases and elements may have used any of our builds. Put on one zero, their energies agreed within 0.13 meV per atom in nine of ten, but about one magnetic run in fifty ended in another state."}, "notes": ["The moments are spins alone, and a site's is that within a sphere whose radius is about 0.4 of its atom's shortest bond. That holds only a third to three quarters of a 4d or 5d ion's spin.", "The values with spin–orbit coupling rest on a further run, with no atom moved and the spins started along c. All the others leave it out.", "The ground state's two gaps alone don't show whether spin–orbit coupling has inverted the bands.", "With spin–orbit coupling a gap in r²SCAN is usually too narrow, unless the bands are inverted, so it needn't be nearer the real one than the gap without.", "The magnetic orders were compared without spin–orbit coupling, which is strong on Os, and can change which is lowest."], "caution": "Some of these results are doubtful; see the notes after them.", "values": {"magnetic_order": "antiferromagnetic", "kind_of_order_is_decided_in_this_method": true, "net_moment_μB_per_formula_unit": 0.0, "site_moments_μB": {"Rh": [0.06, -0.06], "Os": [0.48, -0.48], "O": [0.04, -0.04]}, "with_spin_orbit": {"sizes_of_spin_moments_μB": {"Os": 0.44}}, "without_it_on_the_same_k_points": {"sizes_of_spin_moments_μB": {"Os": 0.48}}, "list_of_orders": [{"order": "the ground state's order (spins opposed in all of the Os–Os pairs at 5.19 Å and none at 5.26 Å)", "energy_meV_per_magnetic_atom": -6.8}, {"order": "spins opposed in all of the Os–Os pairs at 5.19 Å and 2/3 at 5.26 Å", "energy_meV_per_magnetic_atom": -3.3}, {"order": "parallel spins", "energy_meV_per_magnetic_atom": 0}, {"order": "spins opposed in half of the Os–Os pairs at 5.19 Å and 2/3 at 5.26 Å", "energy_meV_per_magnetic_atom": 0.3}]}, "structure": {"cell": {"a": 5.259, "c": 5.188}, "sites": [["Sr", "1a", 0, 0, 0], ["Rh", "1d", "1/3", "2/3", 0.5], ["Os", "1f", "2/3", "1/3", 0.5], ["O", "6l", 0.3905, 0.0122, 0.2976]], "relaxed_in": "r²SCAN", "starting_structure": "a calculated one from the Alexandria database"}, "ground_state": {"method": "r²SCAN", "program": "dft", "energy_above_hull_meV_per_atom": 13}, "notes_on_the_results": {"notes": ["By their coarse meshes of k-points, the list's energies can be several meV off.", "Spins are opposed in all of the Os–Os pairs at 5.19 Å and in none at 5.26 Å. The spins form alternating (001) layers, 5.2 Å apart.", "This is the lowest state found from six collinear starts. The list's distances and energies, per Os, are from rougher runs with fewer k-points, on the structure relaxed from parallel spins. With the full k-points, and relaxed only where that promised a gain, this state lies 6.8 meV per Os below parallel spins. Relaxing this order promised next to no gain, so its structure is the one to which the parallel start relaxed. The list leaves out further states, from +3.8 up.", "Without a U, the gap in r²SCAN of a compound with moments on an open d shell can be several times too narrow."]}}